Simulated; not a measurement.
{"formula": "LaMg2Pd", "space_group": "Cmcm", "property": "orbital make-up of the electronic states", "method": {"name": "r²SCAN, with Löwdin's projections of the states", "program": "our DFT code", "known_error": "In our tests on 61 crystals, our DFT code and VASP agreed within 0.05 eV on a centre and 1 point on a share nine times in ten, but another choice of orbitals often changes a share by 10 to 60% of itself, and typically moves a centre by 0.1 eV, or by 0.3 for an early metal's d and 0.7 for a metal's p."}, "notes": ["Our DFT code projects the states on free atoms' orbitals, made orthogonal by Löwdin's method, and our own script averages over energy, so counts and shares are approximate.", "A shell's centre is the mean energy of the middle 80% of its filled states, over all its element's atoms, and its marks are the means around their 10% and 90% points. Its count includes its share of the bonds, so a formally empty shell has one too.", "Energies are from the Fermi level, and states are counted down to −12 eV, or −17 for La 5d. A shell may have gaps between its marks, so its centre is a mean and needn't be a level. Weight in a distant band can pull a mark far out, and the centre too.", "Densities of states are of both spins, and are converged to about 5%, except beside narrow peaks and in dips. Those at the Fermi level are averaged over about 0.1 eV, so beside a steep edge they take in its tail.", "The d shell of La is wide enough to take in part of the neighbours' states, so its weight in the filled states and at the Fermi level can be too high.", "The f shell of La is empty in the free atom, so its count is mixed in from other states, and its weight in the filled states and at the Fermi level depends much on the projection."], "caution": "Some of these results are doubtful; see the notes after them.", "structure": {"cell": {"a": 4.354, "b": 10.469, "c": 8.35}, "sites": [["La", "4c", 0, 0.0598, 0.25], ["Mg", "8f", 0, 0.3456, 0.0543], ["Pd", "4c", 0, 0.7781, 0.25]], "relaxed_in": "r²SCAN", "starting_structure": "a calculated one from the Materials Project"}, "values": {"filled_shells": {"La 5d": {"electrons_per_atom": 2.6, "centre_eV": -1.77, "lower_mark_eV": -4.0, "upper_mark_eV": -0.2}, "La 4f": {"electrons_per_atom": 0.2, "centre_eV": -1.5, "lower_mark_eV": -3.5, "upper_mark_eV": -0.1}, "Pd 4d": {"electrons_per_atom": 9.5, "centre_eV": -3.35, "lower_mark_eV": -3.9, "upper_mark_eV": -2.6}}, "states_at_the_fermi_level_per_eV_per_atom": 0.52, "mean_states_per_eV_per_atom_in_ranges_from_the_fermi_level": {"−1.5 to 0 eV": 0.52, "−0.3 to 0 eV": 0.59, "0 to 0.3 eV": 0.48, "0 to 1.5 eV": 0.66}, "shares_at_the_fermi_level_percent": {"La 5d": 50, "Pd 4d": 5, "La 4f": 5, "the rest": 40}, "states_at_the_fermi_level_per_eV_per_atom_of_its_element": {"La 5d": 1.05, "La 4f": 0.1, "Pd 4d": 0.1}}, "ground_state": {"method": "r²SCAN", "program": "our DFT code", "energy_above_hull_meV_per_atom": 0, "magnetic_order": "none"}, "notes_on_the_results": {"notes": ["Within 1.5 eV of the Fermi level the density of states, per eV and atom and averaged over about 0.1 eV, is highest (1.40) at the upper end of that range. Within 1.5 eV of the Fermi level it is lowest (0.33) at the lower end of that range.", "The rest of the states lies in shells that aren't named, such as most elements' outer s, or in no orbital, as between the atoms. At the Fermi level it is so large that the named shells are a poor description. Most metals' empty p shells aren't projected on, so their neighbours' counts and shares take in part of that weight."]}, "run_times": {"this_property": ["Our DFT code, r²SCAN single point with density of states (8 atoms, 405 k-points, 2,048-point k-mesh for the density of states): 15 s on 16 vCPUs (AMD EPYC)."]}}